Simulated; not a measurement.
{"formula": "C14H6N4O7", "space_group": "P2_1", "property": "Bader charges", "method": {"name": "r²SCAN+rVV10, with Bader's analysis of the density", "program": "our DFT code", "known_error": "In our tests on over 100 crystals, our DFT code's and VASP's mean charges of an element differed by 0.01 e in the median, and by about 0.3 e at most, in perchlorates, where our DFT code's match a calculation with all the electrons."}, "notes": ["Sites are numbered by element in the order of the structure's list, and are given only where an element's atoms differ by 0.05 e or more.", "A Bader charge is not an oxidation state: in a salt it's usually smaller, and in an alloy it also counts how the atoms share the space.", "Our own script averages the atoms' charges, and gives any maximum of the density on a bond between two like atoms of a non-metal or metalloid to those atoms."], "caution": "The crystal's structure or ground state is in some doubt; see the notes after the results.", "values": {"mean_charges_e": {"C": 0.28, "H": 0.11, "O": -0.63, "N": -0.03}, "charges_of_unlike_sites_e": {"C1": -0.04, "C2": -0.03, "C3": 1.11, "C4": -0.02, "C5": 1.0, "C6": -0.05, "C7": -0.04, "C8": 0.05, "C9": -0.03, "C10": 0.59, "C11": 0.29, "C12": 0.62, "C13": 0.09, "C14": 0.34, "H1": 0.08, "H2": 0.11, "H3": 0.11, "H4": 0.1, "H5": 0.09, "H6": 0.17, "O1": -1.15, "O2": -0.46, "O3": -1.14, "O4": -0.44, "O5": -0.3, "O6": -0.44, "O7": -0.49, "N1": 0.4, "N2": -0.45, "N3": 0.39, "N4": -0.45}, "mean_basin_volumes_Å3": {"C": 9.4, "H": 6.0, "O": 15.7, "N": 10.8}}, "structure": {"cell": {"a": 8.636, "b": 7.371, "c": 10.409, "beta": 99.28}, "sites": [["C", "2a", 0.0047, 0, 0.2635], ["C", "2a", 0.0109, 0.3487, 0.6575], ["C", "2a", 0.0794, 0.6625, 0.9575], ["C", "2a", 0.0956, 0.8228, 0.4555], ["C", "2a", 0.1119, 0.5306, 0.8522], ["C", "2a", 0.1261, 0.1255, 0.3002], ["C", "2a", 0.2147, 0.9496, 0.4925], ["C", "2a", 0.2224, 0.7512, 0.0355], ["C", "2a", 0.2291, 0.1012, 0.4157], ["C", "2a", 0.285, 0.6876, 0.1614], ["C", "2a", 0.2904, 0.9067, -0.0009], ["C", "2a", 0.4037, 0.7829, 0.2472], ["C", "2a", 0.4027, 1.0098, 0.082], ["C", "2a", 0.4565, 0.9518, 0.2052], ["H", "2a", 0.0868, 0.7044, 0.5156], ["H", "2a", 0.1059, 0.2537, 0.6866], ["H", "2a", 0.1369, 0.2435, 0.2407], ["H", "2a", 0.2965, 0.929, 0.5817], ["H", "2a", 0.3204, 0.2001, 0.447], ["H", "2a", 0.4426, 0.1372, 0.0476], ["O", "2a", 0.0444, 0.1772, 0.0036], ["O", "2a", 0.1229, 0.9054, 0.8039], ["O", "2a", 0.2382, 0.4532, 0.8788], ["O", "2a", 0.3218, 0.0884, 0.8256], ["O", "2a", 0.3478, 0.5366, 0.3342], ["O", "2a", 0.365, 0.4951, 0.61], ["O", "2a", 0.4147, 0.7208, 0.7446], ["N", "2a", 0.2415, 0.9732, 0.8666], ["N", "2a", 0.2526, 0.5352, 0.218], ["N", "2a", 0.4326, 0.5641, 0.71], ["N", "2a", 0.4411, 0.6872, 0.3546]], "relaxed_in": "r²SCAN+rVV10", "starting_structure": "a measured one from the Crystallography Open Database"}, "ground_state": {"method": "r²SCAN+rVV10", "program": "our DFT code", "energy_above_hull_meV_per_atom": 572, "magnetic_order": "none"}, "notes_on_the_results": {"notes": ["The remaining notes are on the crystal's structure and ground state.", "Its volume ends 6% smaller than in the measured structure from which it began. The calculation leaves out thermal and zero-point expansion.", "In our tests on crystals of molecules, so narrow a gap in r²SCAN+rVV10 was typically 25 to 40% narrower than HSE06's, which may itself be too narrow."]}, "run_times": {"this_property": ["Our DFT code, r²SCAN+rVV10 single point with Bader charges (62 atoms, 60 k-points): 66 s on 16 vCPUs (Intel Xeon)."]}}